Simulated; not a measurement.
{"property": "core-level binding energies and their shifts (XPS)", "surface": "fluorinated monoclinic HfO₂(-111), with 18.3 F per nm²", "species": "H2O2 (hydrogen peroxide), adsorbed whole. 1 of its O is bonded to 1 Hf of the surface. It donates 1 hydrogen bond. Within the slab 1 Hf–F bond opened.", "structure_from": "r²SCAN+rVV10 in our DFT code relaxed it, after a search with a learned potential. It's the lowest structure found in which the adsorbate stays whole, and its reactions, which may lead lower, weren't searched for. In that functional it lies at -1.12 eV from the clean slab and the free adsorbate.", "series": ["Core levels after adsorption of oxidants on fluorinated monoclinic HfO₂(-111), with 18.3 F per nm², changing the oxidant", "Core levels after adsorption of H2O2 on fluorinated crystalline oxides, changing the oxide", "Core levels after adsorption of H2O2 on monoclinic HfO₂(-111), changing how the surface is ended"], "slab": "The slab was cut from the bulk crystal, with 3 trilayers, of which the lowest is held. Some of the top layer's O were each exchanged for two F, at places that were sought with the learned potential PET-MAD and ranked in r²SCAN+rVV10. That layer is an oxyfluoride, with about a quarter of the F below the surface. Its back has the same ending, which is held too. Here its cell has 48 F, 36 Hf, 50 O and 2 H in all, on 1.31 nm², which makes 0.76 of the added species per nm². The clean face is metastable, as a rearranged form of a slab of 132 atoms lies about 2.0 eV lower in r²SCAN+rVV10.", "definition": "A binding energy is the energy that takes one electron out of that atom's core shell, with the other electrons relaxed and the nuclei held, as in the main line of an X-ray photoelectron spectrum (XPS). It counts from the clean face's vacuum level, with the substrate's own lines held where they are on the clean face, as spectra are aligned in practice. A measured spectrum counts from the sample's Fermi level, and so lies several eV lower, so it's the distances between the lines here, the substrate's included, that compare with one. A shift is this line less the other, so that a positive one is a higher binding energy. Its initial-state part is the change in the depth of the shell's Kohn–Sham level without a hole, and its final-state part is the rest, which is negative where the hole is better screened. Satellites, multiplets and vibrations are left out.", "method": "Plane-wave PAW DFT in VASP 6.6.1, in r²SCAN, HSE06 and PBEsol, all on that one structure, with a cutoff of 450 eV, real-space projectors, Gaussian smearing of 0.05 eV, the Γ point, and the Coulomb kernel cut off across the vacuum. The PAW files are F, Hf_sv_GW, O and H. Each energy is the difference of two self-consistent total energies, with and without the hole (ΔSCF). The hole is spherical and has no spin, and the rest of the core is frozen. The runs have no spin. The electron leaves the slab. Our own classical correction turns the thin slab, with a hole in every cell, into a thick solid with one hole. It treats the hole as a charge in a layered dielectric (after Komsa and Pasquarello, Phys. Rev. Lett. 110, 095505, 2013), whose permittivity is the slab's own answer to a field in r²SCAN. With a hole the bands' fillings are held, with few or no empty bands, so VASP's warnings of too few bands and of their order are expected. The energy is minimised until a step gains under 3 meV, or for at most 16 steps (twice, if those still gain over 30), in PBEsol from the ground state's orbitals, and then in each other functional from the last one's. That aims at the state which grows out of the ground state, though where the hole pulls an empty level down, electrons can drift into it. Charges are Bader's, from critic2, and count the hole's own. They're only a rough guide to a shift, since a hole makes its atom's basin swell, and the border between two atoms of one element moves easily. So a species' gain of Bader electrons overstates what the hole draws from the slab, most of all where its atom is bonded to the surface. A bond here is a distance within about 0.4 Å of the sum of two covalent radii.", "scale": "The calculation gives only differences, so each functional is made to match one measured line of each element, which no shift depends on: O 1s at 539.9 eV in H2O gas (as given by Ozaki et al., 2016); Hf 4f7/2 at 14.2 eV from the Fermi level in hafnium (as given by the X-Ray Data Booklet), with HSE06 made to match r²SCAN on HfCl4 gas instead; F 1s at 694.31 eV in HF gas (as given by Beach, 1985). ", "known_errors": "Our lab check was on OH, water and small molecules on oxides, half of them on TiO₂. r²SCAN missed 14 measured shifts between two lines of one element in one sample by 0.30 eV on average, or 11% of their mean size (HSE06 by 0.31 eV and PBEsol by 0.29 eV), and by 1.1 at most, and had the right sign in 14 of the 14 of 0.2 eV or more. It missed 4 distances between lines of unlike elements by 0.34 eV on average, or 0.16% (HSE06 by 0.26 eV and PBEsol by 0.53 eV), and by 0.5 at most. That met our own marks. It had no case like this one, with such a species on this sort of substrate, so these values' errors may be larger. A transition metal's own line in a compound is less sure: r²SCAN missed 6 measured shifts of Ti, Cr, Fe and Co between gases by 0.45 eV on average, or 18% (HSE06 by 0.30 eV). The scale of Hf is set in a metallic crystal, and carries over to other materials less well. On such scales r²SCAN's binding energies of gases were off from measurements by -0.1 to +0.1 eV for Sn, -1.2 to -0.3 eV for Ti, -1.1 to -0.3 eV for Cr, +0.3 to +0.4 eV for Fe and +0.2 to +0.9 eV for Co (at most 0.3%), and no other element was tested. A distance between such a line and another element's has that error too, and shifts between like compounds should be surer. On the molecules by which we chose the PAW files, r²SCAN's shifts differed on average from those of all-electron PySCF, whose whole core relaxes, by 0.03 eV for O (2%; 8 molecules; 0.05 eV in the final-state part alone), 0.04 eV for Hf (2%; 3 molecules; 0.25 eV in the final-state part alone) and 0.03 eV for F (3%; 8 molecules; 0.01 eV in the final-state part alone). In tests on a few insulators and semiconductors, a line moved by 0.03 eV on average and 0.16 at most with the holes twice as far apart, at the same coverage (21 holes, in PBEsol); by 0.03 eV on average and 0.10 at most with a thicker slab (9 holes, in PBEsol); by 0.01 eV on average and 0.08 at most with a finer k-mesh (15 holes, in PBEsol); by 0.03 eV on average and 0.13 at most with a cutoff of 600 eV and exact projectors (9 holes, in r²SCAN). Between our thin slabs of one compound, the distance of the substrate's own lines from each other varies by up to about 0.4 eV (0.7 in SrTiO₃). No shift of a surface species from a free molecule was checked against measurements, and such a one also has the error of the face's vacuum level. The lines are for this coverage, and include the field of the species in the other cells. In three PBEsol tests outside metals, a quarter of the coverage moved a line by 0.14 to 0.37 eV, or 14 to 27% of the species' change to the vacuum level. A line also depends on its structure: bonds 0.02 Å shorter moved one molecule's Hf 4f by 0.22 eV.", "substrate": {"about": "Its own lines are of a hole on one atom near the clean slab's middle, which is only 5 Å under its outermost atoms, moved by their initial-state shifts to the mean of that element's atoms there.", "binding_energy_eV": {"Hf 4f7/2": {"r²SCAN": 23.8, "HSE06": 23.9, "PBEsol": 23.3}, "O 1s": {"r²SCAN": 537.84, "HSE06": 537.95, "PBEsol": 537.83}}, "standard_deviation_of_those_atoms'_levels_in_r²SCAN_eV": {"Hf": 0.08, "O": 0.21}, "electronic_permittivity_in_the_slab's_middle_in_r²SCAN": 4.4, "change_of_the_vacuum_level_from_the_clean_face's_in_r²SCAN_eV": -0.4}, "lines": [{"line": "O 1s", "atom": "O1", "which_is": "O in H2O2, bonded to H and O, and to Hf of the surface", "atoms_like_it_with_itself": 1, "bond_lengths_ang": {"H": [0.99], "O": [1.45], "surface Hf": [2.33]}, "hydrogen_bonds": ["donated to F, 1.59 Å from the H"], "height_over_the_clean_face's_outermost_heavy_atom_ang": 0.1, "doubt": "Its energy was slow to settle, probably as electrons drifted into a level that the hole pulls down. So every functional's value may include some or all of that transfer, and a measured line may be split, or lie higher. ", "binding_energy_eV": {"r²SCAN": 541.52, "HSE06": 541.61, "PBEsol": 541.46}, "shifts": [{"from": "the substrate's own line", "eV": {"r²SCAN": 3.68, "HSE06": 3.66, "PBEsol": 3.63}, "initial-state_part_in_r²SCAN_eV": 2.26, "final-state_part_in_r²SCAN_eV": 1.42}, {"from": "free H2O2's O bonded to H and O", "eV": {"r²SCAN": 0.64, "HSE06": 0.71, "PBEsol": 0.49}, "initial-state_part_in_r²SCAN_eV": 2.75, "final-state_part_in_r²SCAN_eV": -2.11}], "in_r²SCAN": {"bader_charge_without_and_with_the_hole_e": [-0.7, -0.45], "species'_gain_of_bader_electrons_with_the_hole": 0.22, "correction_for_the_hole's_images_already_included_eV": 2.54}}, {"line": "O 1s", "atom": "O2", "which_is": "O in H2O2, bonded to H and O", "atoms_like_it_with_itself": 1, "bond_lengths_ang": {"H": [0.97], "O": [1.45]}, "height_over_the_clean_face's_outermost_heavy_atom_ang": 0.6, "doubt": "Its energy was slow to settle, probably as electrons drifted into a level that the hole pulls down. So every functional's value may include some or all of that transfer, and a measured line may be split, or lie higher. ", "binding_energy_eV": {"r²SCAN": 541.45, "HSE06": 541.59, "PBEsol": 541.37}, "shifts": [{"from": "the substrate's own line", "eV": {"r²SCAN": 3.61, "HSE06": 3.64, "PBEsol": 3.54}, "initial-state_part_in_r²SCAN_eV": 1.87, "final-state_part_in_r²SCAN_eV": 1.74}, {"from": "free H2O2's O bonded to H and O", "eV": {"r²SCAN": 0.57, "HSE06": 0.7, "PBEsol": 0.39}, "initial-state_part_in_r²SCAN_eV": 2.36, "final-state_part_in_r²SCAN_eV": -1.79}], "in_r²SCAN": {"bader_charge_without_and_with_the_hole_e": [-0.59, -0.34], "species'_gain_of_bader_electrons_with_the_hole": 0.21, "correction_for_the_hole's_images_already_included_eV": 2.58}}, {"line": "Hf 4f7/2", "atom": "Hf3", "which_is": "surface Hf bonded to 3 O and 4 F, and to O of the species", "atoms_like_it_with_itself": 1, "bond_lengths_ang": {"O": [1.96, 2.04, 2.29], "F": [2.04, 2.06, 2.12, 2.37], "species O": [2.33]}, "height_over_the_clean_face's_outermost_heavy_atom_ang": -2.1, "binding_energy_eV": {"r²SCAN": 24.78, "HSE06": 24.93, "PBEsol": 24.22}, "shifts": [{"from": "the substrate's own line", "eV": {"r²SCAN": 0.98, "HSE06": 1.03, "PBEsol": 0.92}, "initial-state_part_in_r²SCAN_eV": 0.73, "final-state_part_in_r²SCAN_eV": 0.25}], "in_r²SCAN": {"bader_charge_without_and_with_the_hole_e": [2.72, 2.89], "correction_for_the_hole's_images_already_included_eV": 2.26}}, {"line": "F 1s", "atom": "F4", "which_is": "surface F bonded to Hf", "atoms_like_it_with_itself": 1, "bond_lengths_ang": {"Hf": [1.91]}, "height_over_the_clean_face's_outermost_heavy_atom_ang": -0.5, "binding_energy_eV": {"r²SCAN": 691.16, "HSE06": 691.15, "PBEsol": 691.07}, "in_r²SCAN": {"bader_charge_without_and_with_the_hole_e": [-0.68, 0.05], "correction_for_the_hole's_images_already_included_eV": 2.39}}, {"line": "Hf 4f7/2", "atom": "Hf5", "which_is": "surface Hf bonded to 4 F and 4 O", "atoms_like_it_with_itself": 1, "bond_lengths_ang": {"F": [1.95, 2.08, 2.19, 2.22], "O": [2.08, 2.13, 2.22, 2.36]}, "height_over_the_clean_face's_outermost_heavy_atom_ang": -2.3, "binding_energy_eV": {"r²SCAN": 24.91, "HSE06": 25.03, "PBEsol": 24.35}, "shifts": [{"from": "the substrate's own line", "eV": {"r²SCAN": 1.1, "HSE06": 1.13, "PBEsol": 1.05}, "initial-state_part_in_r²SCAN_eV": 0.8, "final-state_part_in_r²SCAN_eV": 0.3}], "in_r²SCAN": {"bader_charge_without_and_with_the_hole_e": [2.74, 2.93], "correction_for_the_hole's_images_already_included_eV": 2.24}}], "agreement_of_the_functionals": {"shifts_whose_sign_they_agree_on": 6, "shifts_whose_sign_they_disagree_on": 0, "their_mean_span": "0.15 eV, or 8% of the shifts' mean size"}, "clean_face's_top_atoms'_binding_energies_in_r²SCAN_eV": ["F bonded to Hf, 0.0 Å deep: 690.96", "Hf bonded to 5 F and 3 O, 1.8 Å deep: 24.59", "O bonded to 3 Hf, 1.9 Å deep: 538.40", "F bonded to 2 Hf, 0.9 Å deep: 692.22", "F bonded to 3 Hf, 1.4 Å deep: 693.89", "Hf bonded to 5 F and 4 O, 2.1 Å deep: 25.17", "Hf bonded to 3 O and 4 F, 2.2 Å deep: 24.73", "Hf bonded to 3 F and 4 O, 2.7 Å deep: 24.60"], "structure": {"about": "In Å, with z along the outward normal. The atoms with lines are numbered, and the rest of the species and the slab's nearest atoms follow.", "cell_ang": [[11.87, 0.0, 0.0], [-4.945, 11.033, 0.0], [0.0, 0.0, 22.0]], "atoms": ["O1 0.00 0.00 0.00", "O2 0.75 1.13 0.50", "Hf3 0.75 -0.25 -2.20", "F4 -4.05 3.28 -0.54", "Hf5 -1.71 2.08 -2.32", "H 1.35 0.68 1.11", "H -0.92 0.37 0.04", "F -2.11 1.17 -0.65", "Hf -4.97 3.46 -2.21", "O 0.31 1.65 -2.14", "O 0.67 -0.69 -4.19", "F 2.24 -0.74 -0.89", "F -0.46 -1.81 -1.61", "F -0.93 3.44 -0.96", "F 2.68 0.23 -2.95", "O -1.38 0.07 -2.97", "F -2.93 3.85 -2.70", "O -2.11 2.06 -4.51", "F -3.85 1.48 -2.43", "O -0.50 3.86 -3.28", "F 1.80 -2.34 -2.56", "F -6.17 1.94 -1.51", "O -5.39 5.36 -1.93", "F 2.84 2.27 -1.20", "F 1.49 4.02 -0.04", "F -2.73 6.04 -1.20", "F -4.82 0.29 -0.03", "Hf 1.12 3.48 -1.81", "F -3.36 -1.34 -1.18", "Hf 3.84 -1.62 -2.14", "Hf -0.98 0.26 -5.14"]}, "run_times": ["the ground state of a slab in VASP, in PBEsol and then r²SCAN and then HSE06, with its answer to a field (136 atoms): 2,749 s on 16 vCPUs (Intel Xeon).", "a core hole of a slab in VASP, in PBEsol and then r²SCAN and then HSE06, 5 runs (136 atoms): 2,272 to 3,486 s each on 16 vCPUs (AMD EPYC, Intel Xeon)."]}